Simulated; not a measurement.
{"formula": "BaSr2AlO4F", "space_group": "I4/mcm", "property": "point defect", "of": {"defect": "La on Sr's site"}, "method": {"name": "r²SCAN supercell at one k-point, searched from several starting structures in PBEsol, corrected for its size, and set against HSE06's band edges", "program": "VASP 6.6.1, with our DFT code for the band edges and the permittivity, and pydefect 0.10.1 for the correction", "known_error": "Twenty donors' levels were 0.15 eV from measured ones on average, but the seven deeper than 0.1 eV were 0.4 off and the worst 1.4; formation energies were 0.5 eV off for Schottky and Frenkel pairs, nearly all in halides, and a like calculation of neutral oxygen vacancies was 0.8 eV off."}, "notes": ["Charges from +1 to −3 were calculated, in a supercell of 72 atoms whose images lie 9.8 Å apart. There, at one mean-value k-point, away from Γ, VASP relaxed 19 defect structures with PBEsol, and then, with r²SCAN, the best at each charge that the defect held. A relaxation stops, often at its first step in the second functional, once it is predicted to gain under 4 meV more in the first or 8 meV in the second, and that gain is counted. One that runs out of steps may have up to 50 meV left. The size correction (after Kumagai and Oba) uses a static permittivity of 12.2 to 13.9 by axis.", "Where La has a partly filled d or f shell, its levels are less sure, since r²SCAN misplaces such a shell.", "The remaining notes are on the crystal's structure and ground state.", "The gap in r²SCAN is typically 20 to 30% too narrow, by our tests."], "caution": "Some of these results are doubtful; see the notes after them.", "structure": {"cell": {"a": 6.901, "c": 11.206}, "sites": [["Ba", "4a", 0, 0, 0.25], ["Sr", "8h", 0.1688, 0.6688, 0], ["Al", "4b", 0, 0.5, 0.25], ["O", "16l", 0.1385, 0.6385, 0.3535], ["F", "4c", 0, 0, 0]], "relaxed_in": "r²SCAN", "starting_structure": "a calculated one from the Materials Cloud three-dimensional crystals database, as copied in the data set Massive Atomic Diversity"}, "values": {"host_band_gap_eV": 6.12, "stable_charges": [1, 0], "further_charges_may_be_stable": true, "transition_levels": [{"charges": "+1/0", "above_valence_band_eV": null, "below_conduction_band_eV": null}], "formation_energy_with_fermi_level_at_valence_band_top_eV": {"+1": -3.58, "0": null, "-1": 7.67}, "formation_energy_with_fermi_level_in_mid_gap_eV": -0.52, "growth_for_these_energies": {"favours_the_defect": "most", "chemical_potentials_from_elements_at_0_K_eV": {"La": -0.76, "Sr": -0.48}, "in_equilibrium_with": ["solid LaAl₂ from the Materials Project", "solid BaF₂ from the Materials Project", "solid La₂O₃ from the Materials Project", "solid LaAlO₃ from the Materials Project", "solid BaLaAlO₄ from the Materials Project"]}, "unpaired_electrons": {"+1": 0, "0": 1}}, "ground_state": {"method": "r²SCAN", "program": "our DFT code", "energy_above_hull_meV_per_atom": 0, "magnetic_order": "none"}, "notes_on_the_results": {"notes": ["Aligned by the mean electrostatic potential, HSE06's valence-band top lies 0.78 eV below r²SCAN's, and its conduction-band bottom 0.18 eV above r²SCAN's, whose gap is 5.16 eV with the supercell's settings. Unless it is said below, a deep level stays put while those edges move, so its depth changes by that edge's shift.", "It isn't known whether the defect can turn negative.", "At a charge of +1, it has 6 O at 2.45 to 2.57 Å and 2 F at 2.56 Å, where Sr had 6 O at 2.50 to 2.69 Å and 2 F at 2.57 Å. At a charge of 0 the defect has the localised electron. 96% of its orbital is on one La. The La's 6 bonds to O, of 2.45 to 2.57 Å, lengthen by between 0.05 and 0.17 Å, and its 2 bonds to F, of 2.56 Å, lengthen by 0.05 Å.", "The following capture's numbers are only for information, and aren't settled, since the energy of one of its two charges isn't. At a charge of 0 the defect can capture a hole from the valence-band top, which frees 4.48 eV. The atoms then move, by 2.1 amu^½ Å in mass-weighted distance, and give 1.09 eV to phonons, so the emission peaks at 3.39 eV. Of that relaxation, 0.43 eV is the correction for the cell's size, mostly for the ions' polarisation beyond it. The motion and its forces are only those within the cell. By the forces that set off that motion, the phonons' mean energy is 56 meV, and so the Huang–Rhys factor is 20. That makes the band 0.58 eV wide at half its height in the cold, and 0.65 eV at 300 K. The two states' parabolas cross 2.6 eV up, which is the classical barrier to capture without light. Any error in HSE06's gap passes into these energies.", "At a charge of 0 the electron settles on La, whose empty 4f levels r²SCAN puts too low, so that charge's energy and levels aren't settled.", "These numbers aren't settled, and are only for information. With the Fermi level at the valence-band top, the formation energy came out at 0.91 eV at a charge of 0. A localised carrier's energy is from an orbital of the distorted cell without it, and moves with its band edge from r²SCAN to HSE06. Counted from the valence-band top, the runs put the level (+1/0) at 4.48 eV.", "F₂ and O₂ are taken as no richer than at 1000 K and 1 bar, and all else is at 0 K. With the Fermi level less than 3.58 eV above the valence-band top its energy is below zero, so it would form until it had pushed the Fermi level back.", "Only the nearest neighbours are listed, so longer bonds may be left out. HSE06 often makes so wide a gap too narrow, by a few tenths of an eV or, in the widest, by over 2 eV, so levels may lie further from one edge or both than is given, and one just inside the true gap may be missed. The edges' error also passes into the formation energies of charged states, and of those with a shallow or localised carrier."]}, "run_times": {"this_property": ["Our DFT code, r²SCAN single point (18 atoms, 32 k-points): 8 s on 4 vCPUs (AMD EPYC).", "Our DFT code, HSE06 single point with band energies (18 atoms, 3×3×3 k-mesh, bands at 2 k-points): 40 s on 16 vCPUs (AMD EPYC).", "Our DFT code, r²SCAN single point with band energies (18 atoms, 75 k-points, bands at 4 k-points): 9 s on 4 vCPUs (AMD EPYC).", "Our DFT code, r²SCAN DFPT Γ-point phonons, permittivity and Born charges with their ground state (18 atoms, 32 k-points, further k-points of its own for the field's response): 32 s on 16 vCPUs (AMD EPYC).", "pydefect, finite-size charge corrections, 26 runs: 2 to 6 s each on 4 vCPUs, summing to 83 s.", "Its runs, timed or not, include those on the perfect crystal, and any on an element, but not those behind its hull of competing phases."]}}